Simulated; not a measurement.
{"property": "migration barrier of a dopant or an impurity", "host": "BAs", "host_structure": "zinc-blende", "guest": "Co", "defect": "interstitial Co", "charge": 1, "unpaired_electrons": 2, "choice_of_charge": "A rough first look in r²SCAN tried the charges +3, +2, +1 and 0, and set aside +3 and +2, for which it had no lowest form that held its carriers. This one was taken as the lowest of the rest over part of the gap. It needn't be the stable one at a given Fermi level.", "definition": "The highest point of the lowest path that was found on which the guest can travel without end in at least one direction, counted from the defect's lowest form (a form is a relaxed local minimum), at a fixed charge and spin. As for diffusion in equilibrium, the path needn't pass through that form, though a guest that starts there has to get out of it first. The guest may take a host atom's site while that atom stays beside it (within 3.3 Å for the lowest form, unless the path has a lower one, and about 4.7 Å on the way, or 0.3 Å more in the larger cell). It leaves out the energy to form the defect, and any trapping at others.", "method": "Plane-wave PAW DFT in our DFT code, on the host's r²SCAN lattice, with the supercell fixed and all atoms free. Forms were relaxed from many starts and joined by climbing-image elastic bands, in r²SCAN at 420 eV, in 64 sites with 2×2×2 k-points. The search then went on from its low forms and hops in 216 sites with one mean-value k-point. In all it took 41 relaxations and 13 bands in r²SCAN. r²SCAN's barrier is from single points on the deciding structures, at 520 eV with 2×2×2 k-points. HSE06's adds to each of those the change from r²SCAN to HSE06 in the 64-site cell, where both relaxed the forms and the bands. HSE06 had no search of its own. The number of unpaired electrons was held, and a path on which it changes could be lower. A charged cell has a uniform background, and no correction, which would nearly cancel in a barrier. There is no zero-point, thermal, spin–orbit or added dispersion term.", "known_errors": "Against measured barriers of interstitials, r²SCAN missed 13 in covalent semiconductors, mostly silicon, by 0.11 eV on average (at worst 0.75 too low); 5 of H, Li and He in TiO₂, SnO₂ and In₂O₃ by 0.42 eV on average (at worst 1.15 too low); and 10 loosely measured ones, most in nitrides, by 0.43 eV on average (at worst 1.15 too low). HSE06 did about as well. None was of a halogen or in HfO₂, ZrO₂ or Al₂O₃, and a measured barrier can include trapping or be along a harder direction. The search can miss a lower form or path. A second one, with other random starts and twice the effort, moved 3 of 97 barriers by over 0.1 eV. VASP, on the same structures, came within 0.02 eV of 18 r²SCAN barriers of closed-shell defects in hosts with a gap, on average, and 0.11 at worst.", "migration_barrier_eV": {"r2SCAN": 1.92, "HSE06": 1.99}, "r2SCAN_barrier_is_for_travel": "in all three dimensions", "directions": {"about": "These are r²SCAN's as relaxed, and those by extent count from form A. Directions and planes are in the conventional cell, and stand for their equivalents, which together may span more dimensions than one path does. All but the lowest had a lighter search, and so are upper bounds.", "r2SCAN_barriers_by_extent_of_travel_eV": {"in all three dimensions": 1.9}}, "path": {"about": "Structures and energies here are r²SCAN's as relaxed, before the final single points, and energies count from form A. A letter stands for all of a form's copies by symmetry, and a hop may be taken either way. Up to five of the lowest forms are listed, with those on the path. Other atoms than those named may lie well off their sites.", "forms": {"A": {"r2SCAN_energy_eV": 0.0, "is": "Co between the sites. Nearest to the guest are 4 B at 2.12 to 2.13 Å and 6 As at 2.47 to 2.48 Å."}, "B": {"r2SCAN_energy_eV": 1.26, "is": "Co between the sites. Nearest to the guest are 4 As at 2.23 Å and 6 B at 2.41 to 2.42 Å."}}, "hops": [{"hop": 1, "between": ["A", "B"], "largest_moves": "Co by 2.1 Å", "r2SCAN_energies_along_it_eV": [0.0, 0.59, 1.33, 1.9, 1.53, 1.26], "is_the_highest": true, "its_moments_or_occupations_change_on_the_way": true}], "a_sequence_of_hops_that_repeats": [1, 1], "at_the_highest_saddle": "Nearest to the guest are 1 B at 2.00 Å, 3 As at 2.12 to 2.27 Å and 2 B at 2.21 to 2.32 Å."}, "r2SCAN_as_relaxed_by_sites_in_the_supercell_eV": {"64": 1.95, "216": 1.9, "64, for the larger cell's form and saddle": 1.95}, "structures": {"about": "The cells are the host's r²SCAN ones. The atoms are those within 4.5 Å of the guest, in Å from it, as r²SCAN relaxed them. The saddle needn't lie beside the lowest form.", "space_group": "F-43m (216)", "conventional_cell_ang": [[4.784, 0.0, 0.0], [0.0, 4.784, 0.0], [0.0, 0.0, 4.784]], "supercell_ang": [[0.0, -14.351, 0.0], [-14.351, 0.0, 0.0], [0.0, 0.0, -14.351]], "lowest_form": ["Co 0.00 0.00 0.00", "B -1.22 1.22 -1.23", "B 1.23 1.22 1.23", "B -1.22 -1.23 1.23", "B 1.23 -1.23 -1.22", "As 0.00 2.47 0.00", "As -2.47 -0.01 0.00", "As 0.00 -0.01 -2.48", "As 0.00 -0.01 2.48", "As 2.48 -0.01 0.00", "As 0.00 -2.48 0.00", "B -1.21 3.60 1.22", "B -3.61 1.21 1.22", "B 1.22 3.60 -1.21", "B 1.22 1.21 -3.61", "B -3.61 -1.22 -1.21", "B -1.21 1.21 3.61", "B -1.21 -1.22 -3.61", "B 3.61 1.21 -1.21", "B -1.21 -3.62 -1.21", "B 1.22 -1.22 3.61", "B 3.62 -1.22 1.22", "B 1.22 -3.62 1.22", "As -2.40 2.39 2.40", "As 2.40 2.39 -2.40", "As -2.40 -2.41 -2.40", "As 2.40 -2.41 2.40", "As -2.41 2.40 -2.41", "As 2.41 2.40 2.41", "As -2.40 -2.42 2.41", "As 2.41 -2.42 -2.41"], "highest_saddle": ["Co 0.00 0.00 0.00", "B -1.97 0.16 -0.33", "As -0.75 1.65 1.11", "As -0.75 -1.15 -1.72", "B 0.46 0.24 2.15", "As 1.78 -1.06 0.93", "B 0.47 -2.25 -0.34", "As 1.66 1.35 -1.49", "B 0.46 2.62 -0.27", "B 0.48 0.16 -2.77", "B 2.91 0.18 -0.30", "As -3.13 -1.02 0.89", "As -0.74 -1.00 3.30", "B -1.92 -2.20 2.09", "As -0.73 -3.41 0.89", "As -3.12 1.39 -1.49", "As 1.69 1.40 3.31", "B -2.04 2.69 2.20", "As 1.68 -3.42 -1.51", "B -2.02 -2.29 -2.78", "As -0.74 3.78 -1.49", "B -1.92 2.57 -2.69", "As -0.74 1.38 -3.90", "B 2.90 -2.25 2.15", "As 1.69 3.80 0.91", "B 2.87 2.58 2.10", "As 1.69 -1.02 -3.93", "As 4.07 1.39 0.90", "As 4.08 -1.02 -1.51"]}, "warnings_in_any_run_including_those_set_aside": {"cutoff_below_recommended": "The cutoff of 420 eV is below the recommended 500 eV.", "changed_orbitals": "An atom's p, d or f electrons moved to other orbitals or atoms between two SCF runs.", "neb_electronic_states": "The barrier may be based on energies from two different electronic states.", "neb_end_point": "The last end point is at least 1.259 eV higher than another geometry on the same side of the energy maximum, so the barrier from this end point is underestimated."}, "run_times": ["a first look at one charge, with several r²SCAN relaxations side by side, in our DFT code (65 atoms): 767 s on 16 vCPUs (AMD EPYC).", "a stretch of the search, which is many r²SCAN relaxations and elastic bands, in our DFT code, 2 runs (65 atoms): 789 to 6,190 s each on 16 vCPUs (AMD EPYC).", "r²SCAN single point, in our DFT code, 4 runs (65 atoms): 20 to 48 s each on 16 vCPUs (AMD EPYC).", "a stretch of the search, which is many r²SCAN relaxations and elastic bands, in our DFT code (217 atoms): 1,939 s on 32 vCPUs (AMD EPYC).", "r²SCAN single point, at the higher cutoff and on the finer mesh, in our DFT code, 2 runs (217 atoms): 449 to 473 s each on 16 vCPUs (AMD EPYC).", "relaxations in r²SCAN and then in HSE06, in our DFT code (65 atoms): 315 s on 16 vCPUs (AMD EPYC).", "elastic bands in r²SCAN and then in HSE06, with their ends' relaxations, in our DFT code (65 atoms): 1,284 s on 16 vCPUs (AMD EPYC).", "elastic bands in r²SCAN and then in HSE06, with their ends' relaxations, in our DFT code (65 atoms): 1,290 s on 32 vCPUs (AMD EPYC).", "HSE06 single point, in our DFT code (65 atoms): 447 s on 16 vCPUs (AMD EPYC)."]}